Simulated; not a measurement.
{"subject": "InP with Sb on 6.25% of the P sites (1.2×10²¹ cm⁻³)", "series": ["Dopants on 6.25% of the P sites of InP (1.2×10²¹ cm⁻³)", "Sb on P in InP"], "host": {"name": "InP", "space_group": "F-43m", "conventional_vectors_ang": {"a": [5.886, 0.0, 0.0], "b": [0.0, 5.886, 0.0], "c": [0.0, 0.0, 5.886]}, "about": "Its lattice was relaxed beforehand in our DFT code, with r²SCAN+rVV10.", "conduction_edge_at": "Γ", "valence_edge_at": "Γ"}, "cell": {"about": "One neutral dopant in a periodic cell with the undoped lattice, so the dopants form an ordered array, all of them substitutional, with no pairs, clusters or compensating defects. It doesn't show whether so much can be dissolved, or how much of it would be active in a real sample. In particular, one neutral dopant can't form a negative DX centre by taking another's electron.", "formula": "In16P15Sb", "nearest_dopants_apart_ang": 10.2, "vectors_ang": [[-5.886, 5.886, 5.886], [5.886, -5.886, 5.886], [5.886, 5.886, -5.886]]}, "structure": {"method": "r²SCAN in VASP 6.6.1 (our patched build), on a k-mesh of 3×3×3, through Γ, with our own optimiser. PBEsol first relaxed 6 starts with no symmetry in a cell of 64 atoms: the dopant on its site, with its neighbours moved out or in, with a bond broken in either of two ways, and shaken. r²SCAN then relaxed the lowest few there, each with the symmetry that it nearly had, and the best once more with no symmetry and a bond stretched. The lowest, and up to three others that might be lower at this concentration, were then relaxed in this cell. A form with less symmetry is taken only if it's lower by about 0.03 eV. In r²SCAN, a dopant whose valence differs from the replaced atom's began with a moment, and unless one is given lost it, or was lower without it. A hybrid's own relaxation, which wasn't run, might trap a carrier that this leaves free.", "site": "P site, beside 4 In", "point_group": "-43m", "keeps_the_site's_symmetry": true, "dopant's_move_ang": 0.0, "bonds_ang": ["In 2.738", "In 2.738", "In 2.738", "In 2.738"], "the_replaced_atom's_bonds_ang": ["In 2.549", "In 2.549", "In 2.549", "In 2.549"], "atoms_near_the_dopant_ang": ["Sb 0.000 0.000 0.000", "In -1.581 1.581 1.581", "In -1.581 -1.581 -1.581", "In 1.581 -1.581 1.581", "In 1.581 1.581 -1.581"]}, "lattice_strain": {"method": "r²SCAN in VASP 6.6.1 (our patched build): the doped cell's stress, less the undoped cell's and corrected for the plane waves' cutoff and the forces left on its atoms, over the host's stiffness. This is the strain that would free the cell, to first order, averaged over the dopant's orientations. It includes the free carriers' own effect. The bands below are at the undoped lattice, and the gap's further change is the undoped host's under this strain, in r²SCAN.", "known_error": "Against measured lattices, for 17 dopants in Si, Ge, diamond, GaAs, GaSb and two oxides, the median error in the strain over the dopants' density was 0.25 Å³, or 9%, with every sign right, which passed our check. In those oxides, Nb's in SrTiO₃ was 1% too large, and Sn's in In₂O₃ 37% too small. It has no layered host.", "mean_linear_strain_percent": 0.658, "linear_strain_over_the_dopants'_density_ang3": 5.37, "gap's_further_change_eV": -0.115}, "bands": {"method": "Each method is a self-consistent run in VASP 6.6.1 (our patched build) on the structure above, with a Gaussian smearing of 0.08 eV and no spin–orbit coupling. Our own script unfolds its orbitals by projecting them on the host's Bloch states. A doped cell's band edge is where most of the weight of the host's edge state has gone, so the dopant's own states may lie in the gap beyond it. Where the dopant splits degenerate states, an edge or valley is the mean of those that fold onto one k-point of the cell. Changes are from the same cell with no dopant, and an edge's own shift is against the mean potential at the cores of the host's atoms beyond the dopant's neighbours. A share on an atom is that of the weight within all the atoms' spheres. Carriers count as free where over half of their orbital (or 35%, if that gives a whole number of them) lies on the host's few states nearest the edge, or nearly all on its nearest dozen, and the edge itself holds some. Two filled orbitals that share one such state evenly count as one. The plane waves reach 330 eV, with the PAW files In_d_GW, P_GW and Sb_GW. The array folds host states near the conduction edge onto each other, and the dopant's self-consistent potential mixes them. The scattering potential is the root-mean-square matrix element between those that first become nearly level, about 0.81 eV from the edge and 1.07 Å⁻¹ apart, times the cell's volume. Where a second band is nearly level at the same wavevector, the mean includes the element with it too, which may be zero by symmetry. In the Born approximation the rate of scattering between them goes as its square. It isn't a mobility, and says nothing of scattering between other states. It's left out where the dopant mixes them strongly with further levels. Levels are from the doped cell's valence edge, and their ranges are over the k-points that were run. The dopant's own are the states with over a quarter of their weight on it, within the energies that were looked at.", "known_error": "For 11 isovalent dopants in tetrahedral hosts and In₂O₃, HSE06's change of gap, with the lattice free, always had the measured sign, and a median error of 0.02 eV, or 18% (15 to 34% in the meta-GGAs). It missed our check on the differences between one host's dopants. In our tests on F in ZnO and Al in Si, a cutoff of 620 eV with finer grids moved the meta-GGAs' change of gap, Fermi level and mass by at most 1%. For Al in 54 atoms of Si, a finer k-mesh moved HSE06's by 3%, 1% and under 1%. The array's shape matters. For 147 dopants in two shapes of cell, scaled to one concentration, r²SCAN's change of gap differed by a median of 0.012 eV (28% of it), and for one in ten by over 0.04 eV, or more than its own size. ", "HSE06, a screened hybrid": {"k_mesh": "2×2×2, shifted off Γ", "spin": "It was run without spin.", "outcome": "It gives no free carriers.", "undoped_gap_eV": 1.389, "gap_change_eV": -0.057, "conduction_edge": {"shift_eV": 0.07, "weight_kept_percent": 94, "on_the_dopant_percent": 1.9}, "valence_edge": {"shift_eV": 0.127, "weight_kept_percent": 92, "on_the_dopant_percent": 14.0}, "gap_between_the_cell's_filled_and_empty_bands_at_the_k_points_run_eV": 1.332, "conduction_band_at_the_level_that_one_electron_for_each_dopant_would_reach": {"slope_over_the_undoped_band's": 1.01, "at_each_pair_of_k_points": [0.97, 1.02, 1.02, 1.02], "with_only_the_seven_nearest_put_down_to_the_array": 1.01, "with_the_array's_own_slowing": 0.98, "weight_kept_percent": 90, "on_the_dopant_percent": 1.6, "mostly_in_its_shell": "p", "on_the_replaced_atom_when_undoped_percent": 2.7}, "scattering_potential_for_electrons_eV_ang3": 46.0}, "r²SCAN, a meta-GGA": {"k_mesh": "6×6×6, shifted off Γ", "spin": "It was run without spin.", "outcome": "It gives no free carriers.", "gap_change_eV": -0.051, "conduction_edge": {"shift_eV": 0.067, "weight_kept_percent": 94, "on_the_dopant_percent": 1.7}, "valence_edge": {"shift_eV": 0.117, "weight_kept_percent": 93, "on_the_dopant_percent": 13.0}, "gap_between_the_cell's_filled_and_empty_bands_at_the_k_points_run_eV": 1.026, "conduction_band_at_the_level_that_one_electron_for_each_dopant_would_reach": {"slope_over_the_undoped_band's": 1.01, "at_each_pair_of_k_points": [0.98, 1.02, 1.02, 1.02], "with_only_the_seven_nearest_put_down_to_the_array": 1.01, "with_the_array's_own_slowing": 0.98, "weight_kept_percent": 90, "on_the_dopant_percent": 1.4, "mostly_in_its_shell": "p", "on_the_replaced_atom_when_undoped_percent": 2.6}, "scattering_potential_for_electrons_eV_ang3": 46.0, "dopant's_own_levels": [{"shell": "p", "lies": "in the valence band", "mean_eV": -0.9, "range_eV": [-1.14, -0.77], "filled_percent": 100, "on_the_dopant_percent": 30}], "energies_looked_at_eV": [-1.2, 4.4]}, "TASK, a meta-GGA made for band gaps": {"k_mesh": "6×6×6, shifted off Γ", "spin": "It was run without spin.", "outcome": "It gives no free carriers.", "gap_change_eV": -0.08, "conduction_edge": {"shift_eV": 0.055, "weight_kept_percent": 93, "on_the_dopant_percent": 1.7}, "valence_edge": {"shift_eV": 0.135, "weight_kept_percent": 92, "on_the_dopant_percent": 13.0}, "gap_between_the_cell's_filled_and_empty_bands_at_the_k_points_run_eV": 1.734, "conduction_band_at_the_level_that_one_electron_for_each_dopant_would_reach": {"slope_over_the_undoped_band's": 1.02, "at_each_pair_of_k_points": [0.96, 1.02, 1.02, 1.02], "with_only_the_seven_nearest_put_down_to_the_array": 1.01, "with_the_array's_own_slowing": 0.98, "weight_kept_percent": 91, "on_the_dopant_percent": 1.6, "mostly_in_its_shell": "p", "on_the_replaced_atom_when_undoped_percent": 2.9}, "scattering_potential_for_electrons_eV_ang3": 44.0}, "LAK, a meta-GGA made for gaps and bonding": {"k_mesh": "6×6×6, shifted off Γ", "spin": "It was run without spin.", "outcome": "It gives no free carriers.", "gap_change_eV": -0.082, "conduction_edge": {"shift_eV": 0.057, "weight_kept_percent": 92, "on_the_dopant_percent": 1.6}, "valence_edge": {"shift_eV": 0.139, "weight_kept_percent": 91, "on_the_dopant_percent": 14.0, "split_between": [{"shift_eV": -0.705, "weight_percent": 8}, {"shift_eV": 0.139, "weight_percent": 91}]}, "gap_between_the_cell's_filled_and_empty_bands_at_the_k_points_run_eV": 1.517, "conduction_band_at_the_level_that_one_electron_for_each_dopant_would_reach": {"slope_over_the_undoped_band's": 1.02, "at_each_pair_of_k_points": [0.99, 1.02, 1.02, 1.02], "with_only_the_seven_nearest_put_down_to_the_array": 1.01, "with_the_array's_own_slowing": 0.98, "weight_kept_percent": 86, "on_the_dopant_percent": 1.4, "mostly_in_its_shell": "p", "on_the_replaced_atom_when_undoped_percent": 2.6}, "scattering_potential_for_electrons_eV_ang3": 45.0, "dopant's_own_levels": [{"shell": "p", "lies": "in the valence band", "mean_eV": -0.79, "range_eV": [-1.04, -0.37], "filled_percent": 100, "on_the_dopant_percent": 31}], "energies_looked_at_eV": [-1.2, 4.7]}, "agreement": "The methods agree on the number of free carriers. At the undoped lattice the gap narrows in HSE06, r²SCAN, TASK and LAK."}, "run_times": ["PBEsol relaxation of a doped cell in VASP, 6 runs (64 atoms): 192 to 490 s each on 8 vCPUs (AMD EPYC, Intel Xeon).", "r²SCAN relaxation of a doped cell in VASP (64 atoms): 496 s on 16 vCPUs (Intel Xeon).", "r²SCAN relaxation of a doped cell in VASP (64 atoms): 1,805 s on 32 vCPUs (AMD EPYC).", "r²SCAN relaxation of a doped cell in VASP (32 atoms): 497 s on 8 vCPUs (Intel Xeon).", "r²SCAN stress of the doped cell in VASP (32 atoms): 680 s on 16 vCPUs (AMD EPYC).", "r²SCAN stress of the undoped cell in VASP (32 atoms): 750 s on 16 vCPUs (AMD EPYC).", "r²SCAN bands of the doped cell in VASP (32 atoms): 802 s on 16 vCPUs (AMD EPYC).", "r²SCAN bands of the undoped cell in VASP (32 atoms): 580 s on 16 vCPUs (Intel Xeon).", "TASK bands of the doped cell in VASP (32 atoms): 512 s on 16 vCPUs (AMD EPYC).", "TASK bands of the undoped cell in VASP (32 atoms): 611 s on 16 vCPUs (AMD EPYC).", "LAK bands of the doped cell in VASP (32 atoms): 723 s on 16 vCPUs (AMD EPYC).", "LAK bands of the undoped cell in VASP (32 atoms): 669 s on 16 vCPUs (AMD EPYC).", "HSE06 bands of the doped cell in VASP (32 atoms): 1,266 s on 32 vCPUs (Intel Xeon).", "HSE06 bands of the undoped cell in VASP (32 atoms): 1,481 s on 32 vCPUs (AMD EPYC)."]}